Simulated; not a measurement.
{"formula": "KLa2CuS4", "space_group": "Cmcm", "property": "spin–orbit splittings at the band edges", "method": {"name": "r²SCAN with spin–orbit coupling", "program": "dft", "known_error": "In our tests on 11 semiconductors with no atom heavier than tellurium, r²SCAN's split-off energies were typically 5% under the measured ones (in Carrier and Wei, arXiv:cond-mat/0403409), while its gaps are usually too narrow, and its spin splittings have had only one test against measurement (Sakano et al., arXiv:1205.3005)."}, "notes": ["The bands, and so the gap, were made self-consistent with spin–orbit coupling, with no atom moved.", "The crystal has an inversion, which with time reversal keeps every level twofold, so no band's spins are split.", "Coordinates of k are in the reciprocal axes of the conventional cell.", "The remaining notes are on the crystal's structure and ground state.", "r²SCAN+rVV10 puts Cu's and Ag's filled d levels too high, so such a compound's gap is typically 0.6 to 1.1 eV too narrow, and can close."], "values": {"r²SCAN_gap_without_the_coupling_eV": 1.3, "r²SCAN_gap_with_the_coupling_eV": 1.27, "valence_top_at": "Γ", "conduction_bottom_at": "zone-boundary point k = (0, 1, 0)", "valence_spin_splitting_meV": 0, "valence_spin_splitting_coefficient_α_eV_Å": 0, "conduction_spin_splitting_meV": 0, "conduction_spin_splitting_coefficient_α_eV_Å": 0}, "structure": {"cell": {"a": 4.128, "b": 14.053, "c": 14.072}, "sites": [["K", "4c", 0, 0.1056, 0.25], ["La", "8f", 0, 0.3653, 0.0615], ["Cu", "4c", 0, 0.8361, 0.25], ["S", "4a", 0, 0, 0], ["S", "4c", 0, 0.4283, 0.25], ["S", "8f", 0, 0.2632, 0.6177]], "relaxed_in": "r²SCAN+rVV10", "starting_structure": "a calculated one from the Alexandria database"}, "ground_state": {"method": "r²SCAN+rVV10", "program": "dft", "energy_above_hull_meV_per_atom": 12, "magnetic_order": "none"}, "notes_on_the_results": {"notes": ["Without the coupling, neither edge is a threefold level that lies clear of the other bands, so no split-off energy is given."]}, "run_times": {"this_property": ["r²SCAN single point, 2 runs (16 atoms): 16 s (24 k-points) and 29 s (96 k-points) on 4 vCPUs (Intel Xeon).", "r²SCAN single point with band energies (16 atoms, 24 k-points, bands at 60 k-points): 9 s on 16 vCPUs (AMD EPYC).", "r²SCAN single point with band energies (16 atoms, 24 k-points, bands at 10 k-points): 18 s on 4 vCPUs (Intel Xeon).", "r²SCAN+SOC single point with band energies (16 atoms, 24 k-points, with a search for the band edges over many further k-points): 20 s on 16 vCPUs (Intel Xeon).", "Together these used 12 vCPU-minutes."]}}